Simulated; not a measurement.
{"formula": "Na4SiO4", "space_group": "P-1", "property": "phonon spectrum", "method": {"name": "harmonic phonons by finite displacements in r²SCAN", "program": "The DFT code for the forces and phonopy 4.13 for the interpolation, with our own scripts for the force constants and sums", "known_error": "In our tests of r²SCAN on insulators without moments, the highest optical frequency at Γ, without any longitudinal shift, was typically 1.3% from the measured one (91 crystals) and the entropy at 298 K 1.2% (62), with nine in ten within about 6 and 4%, but one soft polar mode was 30% too low."}, "notes": ["The force constants are from frozen waves at 8 distinct wavevectors, on a superlattice that is at least 11 Å across.", "The LO–TO splitting is from Born charges and ε∞ found by perturbation theory with r²SCAN.", "The optical frequencies at Γ are without the shift of the longitudinal modes.", "The sums over the modes are given whether or not the crystal survives to each temperature, and leave out anharmonicity and thermal expansion.", "An instability between the calculated wavevectors could be missed, as could a weak one to a uniform strain.", "The Debye temperature is that of a Debye spectrum with the same mean frequency, and can lie far from the usual one, which rests on the sound waves.", "The dispersion's lines are in the reciprocal axes of the conventional cell, and run from Γ up to the wave that doubles the primitive cell. A point with * is interpolated, which is least sure for the lowest branches, and can make a real mode imaginary. At ζ = 0 the longitudinal modes have their shift for that direction.", "Wavevectors q are in the reciprocal axes of the conventional cell.", "The remaining notes are on the crystal's structure and ground state.", "The gap in r²SCAN is typically 20 to 30% too narrow, by our tests."], "structure": {"cell": {"a": 5.554, "b": 5.561, "c": 8.387, "alpha": 71.81, "beta": 80.85, "gamma": 67.52}, "sites": [["Na", "2i", 0.2315, 0.4825, 0.0622], ["Na", "2i", 0.2362, 0.597, 0.67], ["Na", "2i", 0.2566, 0.2357, 0.4814], ["Na", "2i", 0.2665, 0.0457, 0.8901], ["Si", "2i", 0.2242, 0.843, 0.252], ["O", "2i", 0.0419, 0.15, 0.1479], ["O", "2i", 0.0414, 0.6534, 0.3061], ["O", "2i", 0.3537, 0.8466, 0.4129], ["O", "2i", 0.4638, 0.7089, 0.1255]], "relaxed_in": "r²SCAN", "starting_structure": "a calculated one from the Materials Project"}, "values": {"has_imaginary_modes": false, "highest_frequency_cm-1": 976, "optical_frequencies_at_gamma_cm-1": [85, 119, 124, 137, 148, 150, 151, 163, 164, 174, 185, 190, 192, 203, 210, 214, 222, 230, 232, 236, 239, 246, 256, 260, 275, 278, 278, 285, 292, 294, 297, 306, 318, 397, 403, 413, 424, 493, 504, 505, 509, 514, 532, 806, 807, 844, 851, 855, 878, 903, 940], "highest_longitudinal_frequency_at_gamma_cm-1": 976, "frequencies_at_zone_boundary_cm-1": {"q = (0, 0, 1/2)": [55, 73, 80, 85, 98, 121, 123, 136, 141, 151, 154, 161, 177, 179, 182, 201, 201, 214, 217, 227, 232, 234, 240, 244, 252, 253, 262, 271, 277, 281, 287, 293, 305, 314, 322, 337, 403, 404, 413, 421, 498, 503, 508, 511, 527, 531, 807, 807, 850, 854, 868, 880, 941, 954], "q = (1/2, 1/2, 0)": [72, 97, 98, 110, 112, 126, 133, 143, 151, 153, 165, 174, 181, 181, 196, 199, 204, 206, 210, 217, 230, 232, 240, 244, 246, 252, 259, 262, 268, 278, 278, 290, 298, 307, 308, 332, 382, 391, 406, 407, 503, 510, 512, 521, 524, 545, 807, 808, 851, 861, 870, 903, 918, 942], "q = (0, 1/2, 1/2)": [76, 92, 100, 109, 123, 127, 151, 155, 158, 159, 164, 165, 173, 175, 181, 193, 209, 210, 223, 230, 230, 236, 247, 249, 252, 253, 261, 267, 272, 272, 278, 281, 299, 299, 310, 320, 381, 398, 421, 429, 498, 502, 515, 521, 521, 532, 805, 807, 852, 854, 887, 906, 911, 941], "q = (1/2, 1/2, 1/2)": [84, 98, 102, 111, 113, 121, 136, 138, 145, 153, 157, 172, 176, 185, 195, 197, 211, 211, 217, 218, 228, 230, 239, 241, 250, 256, 258, 262, 267, 267, 282, 288, 292, 305, 319, 332, 388, 392, 405, 405, 500, 511, 515, 520, 528, 540, 805, 810, 851, 861, 886, 889, 914, 947], "q = (0, 1/2, 0)": [89, 104, 109, 116, 129, 130, 138, 147, 148, 153, 165, 168, 176, 181, 189, 193, 204, 207, 217, 222, 228, 233, 244, 247, 250, 257, 259, 267, 272, 280, 281, 283, 304, 304, 314, 318, 385, 390, 415, 420, 494, 509, 516, 523, 524, 532, 806, 806, 852, 867, 870, 905, 926, 932], "q = (1/2, 0, 0)": [90, 93, 111, 119, 124, 138, 147, 148, 152, 159, 172, 173, 175, 187, 189, 191, 196, 207, 221, 222, 223, 235, 243, 245, 254, 256, 265, 270, 272, 281, 284, 293, 295, 300, 307, 312, 388, 392, 418, 419, 493, 502, 509, 516, 530, 539, 806, 806, 853, 865, 881, 891, 926, 942], "q = (1/2, 0, 1/2)": [93, 95, 106, 109, 127, 131, 146, 147, 149, 159, 165, 166, 171, 187, 198, 203, 210, 210, 218, 219, 227, 236, 240, 253, 257, 260, 264, 265, 271, 277, 278, 285, 297, 304, 304, 315, 385, 391, 411, 430, 496, 502, 513, 513, 527, 539, 806, 806, 848, 862, 875, 900, 911, 954]}, "dispersion_cm-1": {"(ζ, 0, 0)": {"ζ = 0": [0, 0, 0, 85, 119, 135, 139, 148, 150, 151, 163, 169, 174, 185, 190, 192, 209, 211, 214, 222, 232, 236, 239, 241, 249, 256, 263, 275, 278, 279, 289, 294, 297, 302, 318, 348, 397, 403, 413, 424, 494, 505, 505, 509, 531, 532, 806, 808, 851, 852, 878, 878, 940, 949], "ζ = 1/4*": [58, 61, 99, 107, 114, 138, 140, 148, 149, 156, 164, 169, 171, 187, 191, 198, 202, 208, 210, 220, 226, 236, 243, 245, 251, 257, 265, 274, 275, 284, 286, 291, 296, 301, 311, 332, 393, 400, 415, 419, 495, 500, 508, 512, 530, 538, 806, 807, 852, 860, 876, 887, 931, 947], "ζ = 1/2": [90, 93, 111, 119, 124, 138, 147, 148, 152, 159, 172, 173, 175, 187, 189, 191, 196, 207, 221, 222, 223, 235, 243, 245, 254, 256, 265, 270, 272, 281, 284, 293, 295, 300, 307, 312, 388, 392, 418, 419, 493, 502, 509, 516, 530, 539, 806, 806, 853, 865, 881, 891, 926, 942]}, "(0, ζ, 0)": {"ζ = 0": [0, 0, 0, 85, 119, 132, 141, 148, 150, 151, 163, 167, 174, 185, 190, 192, 204, 214, 217, 222, 230, 233, 236, 239, 246, 256, 262, 275, 278, 278, 285, 294, 297, 305, 318, 355, 397, 403, 413, 424, 495, 505, 509, 512, 522, 532, 806, 807, 844, 851, 878, 903, 930, 940], "ζ = 1/4*": [57, 66, 89, 110, 120, 130, 133, 143, 152, 158, 162, 174, 176, 183, 188, 192, 204, 212, 215, 220, 223, 230, 239, 242, 245, 258, 260, 270, 274, 284, 289, 292, 299, 311, 313, 331, 391, 395, 416, 421, 495, 506, 513, 515, 526, 533, 805, 808, 848, 859, 875, 904, 929, 934], "ζ = 1/2": [89, 104, 109, 116, 129, 130, 138, 147, 148, 153, 165, 168, 176, 181, 189, 193, 204, 207, 217, 222, 228, 233, 244, 247, 250, 257, 259, 267, 272, 280, 281, 283, 304, 304, 314, 318, 385, 390, 415, 420, 494, 509, 516, 523, 524, 532, 806, 806, 852, 867, 870, 905, 926, 932]}, "(0, 0, ζ)": {"ζ = 0": [0, 0, 0, 85, 119, 124, 137, 148, 151, 153, 163, 164, 174, 185, 191, 192, 205, 210, 214, 222, 231, 236, 236, 239, 253, 256, 275, 275, 278, 278, 287, 294, 297, 297, 318, 350, 397, 403, 413, 424, 500, 505, 506, 509, 526, 532, 806, 808, 851, 853, 868, 878, 940, 955], "ζ = 1/4*": [34, 39, 65, 87, 107, 118, 131, 138, 144, 153, 161, 169, 180, 181, 190, 196, 200, 212, 216, 221, 225, 234, 240, 244, 252, 257, 263, 276, 278, 281, 288, 293, 301, 307, 316, 345, 400, 403, 413, 423, 499, 504, 507, 510, 526, 532, 806, 808, 850, 853, 868, 879, 940, 955], "ζ = 1/2": [55, 73, 80, 85, 98, 121, 123, 136, 141, 151, 154, 161, 177, 179, 182, 201, 201, 214, 217, 227, 232, 234, 240, 244, 252, 253, 262, 271, 277, 281, 287, 293, 305, 314, 322, 337, 403, 404, 413, 421, 498, 503, 508, 511, 527, 531, 807, 807, 850, 854, 868, 880, 941, 954]}}, "density_of_states": {"bin_width_cm-1": 50, "percent_of_modes": [0, 4, 11, 14, 15, 16, 6, 4, 4, 2, 9, 0, 0, 0, 0, 0, 4, 6, 4, 0]}, "mean_frequency_cm-1": 355, "mean_frequency_by_element_cm-1": {"Na": 212, "Si": 575, "O": 442}, "debye_temperature_of_the_mean_frequency_K": 680, "widest_gap_cm-1": 256, "branch_groups": [{"branches": 36, "range_cm-1": [0, 361], "kinetic_energy_percent": {"Na": 66, "O": 29}}, {"branches": 4, "range_cm-1": [380, 430], "kinetic_energy_percent": {"O": 93}}, {"branches": 6, "range_cm-1": [492, 547], "kinetic_energy_percent": {"O": 79, "Si": 19}}, {"branches": 2, "range_cm-1": [803, 810], "kinetic_energy_percent": {"O": 98}}, {"branches": 6, "range_cm-1": [844, 976], "kinetic_energy_percent": {"O": 54, "Si": 45}}], "zero_point_energy_meV_per_atom": 65.9, "vibrational_free_energy_meV_per_atom": {"50 K": 66, "100 K": 64, "200 K": 55, "298 K": 37, "600 K": -52, "1000 K": -226}, "vibrational_entropy_J_per_K_mol_atoms": {"50 K": 1.0, "100 K": 4.8, "200 K": 13.5, "298 K": 20.5, "600 K": 35.5, "1000 K": 47.6}, "isochoric_heat_capacity_J_per_K_mol_atoms": {"50 K": 2.7, "100 K": 8.8, "200 K": 15.9, "298 K": 19.3, "600 K": 23.0, "1000 K": 24.2}, "isochoric_specific_heat_at_298_K_J_per_g_K": 0.942, "mean_on_site_force_constant_N_per_m": {"Na": 68, "Si": 711, "O": 246}, "rms_displacement_along_one_axis_at_298_K_Å": {"Na": 0.111, "Si": 0.076, "O": 0.1}, "rms_displacement_along_one_axis_at_0_K_Å": {"Na": 0.064, "Si": 0.043, "O": 0.06}, "rms_displacement_by_axis_at_298_K_Å": {"Na": {"a": 0.108, "b": 0.11, "c": 0.114}, "Si": {"a": 0.074, "b": 0.075, "c": 0.078}, "O": {"a": 0.099, "b": 0.098, "c": 0.101}}}, "measured": ["The measured standard entropy is 21.76 J/(K·mol of atoms), at 298 K (quoted by Tanaka, 1965).", "A measured entropy includes any share of the spins and of the conduction electrons, and what expansion adds, which a value at a fixed volume leaves out.", "Measured: heat capacity 44.149 cal/(mol K) (298 K).", "Measured: heat capacity 20.47 J/(K·mol of atoms) (298 K).", "Measured: standard entropy 195.8 J/(mol K) (298 K, experimental standard entropy).", "Measured: standard entropy 46.8 cal/(mol K), or 21.8 J/(K·mol of atoms) (298 K).", "Measured: standard entropy 21.8 J/(K·mol of atoms) (298 K)."], "ground_state": {"method": "r²SCAN", "program": "dft", "energy_above_hull_meV_per_atom": 0, "magnetic_order": "none"}, "notes_on_the_results": {"notes": ["The zone's boundary is listed only where a wave doubles the cell. The softest mode there has 68% of its kinetic energy on Na and 26% on O. Na moves furthest."]}, "run_times": {"this_property": ["r²SCAN single point, 55 runs (18 atoms, 4×4×4 k-mesh): 10 to 21 s each on 4 vCPUs (AMD EPYC), summing to 16 min.", "r²SCAN single point, 189 runs (36 atoms, 32 k-points): 8 to 20 s each on 16 vCPUs, summing to 40 min.", "r²SCAN DFPT permittivity and Born charges with their ground state (18 atoms, 48 k-points, further k-points of its own for the field's response): 20 s on 16 vCPUs (AMD EPYC).", "phonopy, phonon spectrum and thermal properties from given force constants (18 atoms): 7 s on 4 vCPUs (AMD EPYC).", "phonopy, phonon density of states from given force constants (18 atoms): 4 s on 4 vCPUs (AMD EPYC).", "phonopy, phonon dispersion from given force constants (18 atoms): 2 s on 4 vCPUs (AMD EPYC).", "Together these used 12 vCPU-hours."]}}